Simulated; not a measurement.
{"formula": "CaCo2Ga3", "space_group": "Cmcm", "property": "surface energy and work function", "of": {"face": "(1 0 0)", "termination": "half a plane of CaGa, with Ga at 1.89 Å beneath it as cut"}, "method": {"name": "r²SCAN on a slab", "program": "dft", "known_error": "In our r²SCAN tests on four faces of Fe and Ni, work functions were 0.25 to 1.0 eV too low, and Fe's mean surface energy matched measurement; other magnets' are untested."}, "notes": ["The slab was started in the crystal's magnetic order, and no other was tried at the face.", "The surface stress is rough: in our test on one face of a metal, it went from 0.8 to 1.9 N/m with the mesh and the thickness.", "The moments are sizes, for each element's outermost atoms, however deep those lie. Each is within a sphere whose radius is about 0.4 of its atom's shortest bond, so a change in that bond at the face changes the value by that alone.", "The cut leaves half of one plane on each side, and a face that ends in a whole plane can have very different values.", "The cut breaks 25.0 Ca–Ga (3.15 to 3.68 Å), 10.0 Ca–Co (3.34 Å), 10.0 Co–Ga (2.48 Å), 10.0 Ga–Ga (2.57 to 2.64 Å) and 5.0 Ca–Ca (3.62 Å) bonds per nm², for the two new faces together.", "The slab is bare and stoichiometric. A learned potential (PET-OMat) chose its cut and starting positions, from which r²SCAN relaxed it. A reconstruction may have been missed, and no other thickness was tried.", "The remaining notes are on the crystal's structure and ground state.", "r²SCAN puts the magnetic metals Cr, Fe and Co too low in energy beside many of their compounds, so one that has been made can seem unstable, most of all where that element is among its competing phases.", "r²SCAN can give a metal moments that are too large, or that the real one lacks, and can choose the wrong order."], "structure": {"cell": {"a": 9.813, "b": 8.093, "c": 4.949}, "sites": [["Ca", "4c", 0, 0.1635, 0.25], ["Co", "8e", 0.2862, 0, 0], ["Ga", "4c", 0, 0.5574, 0.25], ["Ga", "8g", 0.1922, 0.7724, 0.25]], "relaxed_in": "r²SCAN", "starting_structure": "a calculated one from the Materials Project", "slab": {"atoms": 48, "thickness_A": 19.6, "surface_cell": {"a": 4.95, "b": 8.09, "gamma": 90.0}}}, "values": {"surface_energy_J_per_m2": 1.2, "work_function_eV": 3.06, "tensile_surface_stress_averaged_over_directions_N_per_m": 1.0, "outer_atoms_move_out_from_slab_middle_A": {"Ca": -0.32, "Ga": -0.07}, "moment_within_spheres_of_topmost_atoms_μB": {"Co": 1.4}, "their_moment_within_spheres_in_the_crystal_μB": {"Co": 1.46}}, "ground_state": {"method": "r²SCAN", "program": "dft", "energy_above_hull_meV_per_atom": 25, "magnetic_order": "antiferromagnetic"}, "notes_on_the_results": {"notes": ["Another cut of this face gives 1.16 J/m², as the mean of its two sides."]}, "run_times": {"this_property": ["The learned potential PET-OMat, first guess at the structure, which DFT may not use (24 atoms): 13 s on 4 vCPUs (AMD EPYC).", "The learned potential PET-OMat, screening and relaxations of candidate slabs, 4 runs: from 10 s (at most 101 atoms) to 6.1 min (at most 96 atoms, 9 faces) on 16 vCPUs (AMD EPYC), summing to 10 min.", "r²SCAN relaxation in a fixed cell, 6 runs (spin-polarised, cell with vacuum): from 1.7 min (48 atoms, 24 k-points, 5 steps) to 5.0 min (72 atoms, 20 k-points, 7 steps) on 16 vCPUs (AMD EPYC), summing to 21 min.", "r²SCAN single point, 9 runs (spin-polarised): from 73 s (24 atoms, 539 k-points) to 6.0 min (72 atoms, 42 k-points, cell with vacuum) on 16 vCPUs (AMD EPYC), summing to 30 min.", "Together these used 16 vCPU-hours.", "These runs were for 6 cuts of its faces together."]}}